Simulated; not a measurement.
{"formula": "InTa2S6", "space_group": "P-3m1", "property": "Bader charges", "method": {"name": "r²SCAN, with Bader's analysis of the density", "program": "our DFT code", "known_error": "In our tests on over 100 crystals, our DFT code's and VASP's mean charges of an element differed by 0.01 e in the median, and by about 0.3 e at most, in perchlorates, where our DFT code's match a calculation with all the electrons."}, "notes": ["A Bader charge is not an oxidation state: in a salt it's usually smaller, and in an alloy it also counts how the atoms share the space.", "Our own script averages the atoms' charges, and gives any maximum of the density on a bond between two like atoms of a non-metal or metalloid to those atoms.", "Electrons between the atoms, as in an electride, count as an atom's unless the density has a maximum there.", "The values leave out spin–orbit coupling."], "structure": {"cell": {"a": 10.722, "c": 5.926}, "sites": [["In", "1a", 0, 0, 0], ["In", "2d", "1/3", "2/3", 0.4775], ["Ta", "6g", 0.344, 0, 0], ["S", "6i", 0.1208, 0.8792, 0.7697], ["S", "6i", 0.2135, 0.7865, 0.2417], ["S", "6i", 0.4522, 0.5478, 0.7488]], "relaxed_in": "r²SCAN", "starting_structure": "a calculated one from the Alexandria database"}, "values": {"mean_charges_e": {"In": 1.34, "Ta": 2.18, "S": -0.95}, "mean_basin_volumes_Å3": {"In": 16.4, "Ta": 12.0, "S": 26.0}}, "ground_state": {"method": "r²SCAN", "program": "our DFT code", "energy_above_hull_meV_per_atom": 54, "magnetic_order": "none"}, "run_times": {"this_property": ["Our DFT code, r²SCAN single point with Bader charges (27 atoms, 243 k-points): 53 s on 16 vCPUs (Intel Xeon)."]}}